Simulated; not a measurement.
{"formula": "La5In2Sn2", "space_group": "Cmce", "property": "electric field gradients and quadrupole couplings", "method": {"name": "r²SCAN", "program": "dft", "known_error": "In our tests on 74 crystals, none a known magnet or with a U, 83 quadrupole couplings lay typically 10% from the measured ones, but small ones can be far off, and in four salts with nearly degenerate d orbitals Fe's Mössbauer splittings were mostly 1.6 to 3 times too large."}, "notes": ["The gradients are for atoms at rest. Vzz is the tensor's principal value of largest size. A coupling is the size of eQVzz/h, for the isotope's tabulated quadrupole moment Q (Stone, IAEA, INDC(NDS)-0833, 2021). A site's number counts its element's sites in the structure's order.", "Spin–orbit coupling is left out, which can move the gradients at and beside In and Sn. In our tests it moved some heavy elements' by next to nothing, and Bi's in Bi₂Se₃ by over half.", "The gradients are those of the magnetic state, whose order, uneven filling of the orbitals or slight distortion can give a site a gradient or an asymmetry that the structure's symmetry forbids. Where it makes a site's atoms differ, the largest is given. An NQR line leaves out the hyperfine field of that order, which would split it.", "The remaining notes are on the crystal's structure and ground state.", "r²SCAN can give a metal moments that are too large, or that the real one lacks, and can choose the wrong order."], "caution": "Some of these results are doubtful; see the notes after them.", "structure": {"cell": {"a": 16.663, "b": 8.536, "c": 8.574}, "sites": [["La", "4a", 0, 0, 0], ["La", "16g", 0.137, 0.1816, 0.3259], ["In", "8d", 0.2096, 0, 0], ["Sn", "8f", 0, 0.1213, 0.6243]], "relaxed_in": "r²SCAN", "starting_structure": "a calculated one from the Alexandria database"}, "values": {"sites": {"La1": {"Vzz_1e21_V_per_m2": -2.84, "asymmetry": 1.0, "isotope": "139La", "quadrupole_coupling_size_MHz": 14.2, "highest_NQR_line_MHz": 2.71}, "La2": {"Vzz_1e21_V_per_m2": 5.43, "asymmetry": 0.55, "isotope": "139La", "quadrupole_coupling_size_MHz": 27.1, "highest_NQR_line_MHz": 5.62}, "In": {"Vzz_1e21_V_per_m2": 11.0, "asymmetry": 0.2, "Vzz_axis": "at 25° to its shortest bond (to La)", "isotope": "115In", "quadrupole_coupling_size_MHz": 204, "highest_NQR_line_MHz": 34.0}, "Sn": {"Vzz_1e21_V_per_m2": 15.3, "asymmetry": 0.17}}}, "ground_state": {"method": "r²SCAN", "program": "dft", "energy_above_hull_meV_per_atom": 73, "magnetic_order": "ferromagnetic"}, "notes_on_the_results": {"notes": ["By Löwdin's projections, In's p orbital along the axis of Vzz holds 0.72 electrons, and the two across it 0.84 each on average. These counts move charge from anions to cations, so they compare only between sites with like neighbours, and to about 0.03 electron. In our tests an imbalance of under 0.2 electron followed the gradient poorly.", "At La1, La2 and Sn, a coarser mesh of k-points may change the gradient by up to a quarter, or by 0.04 × 10²¹ V/m² where it is small.", "Where the asymmetry is near 1, Vzz's sign and axis say little."]}, "run_times": {"this_property": ["r²SCAN single point with electric field gradients, 2 runs (18 atoms, spin-polarised): 2.0 min (144 k-points) and 2.8 min (320 k-points) on 16 vCPUs (Intel Xeon).", "r²SCAN single point (18 atoms, 144 k-points, spin-polarised): 2.8 min on 16 vCPUs (Intel Xeon).", "Together these used 2.0 vCPU-hours."]}}